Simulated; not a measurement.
{"material": "amorphous SiO₂/largely crystalline HfO₂ with an oxide layer of Lu, at 3.6×10¹⁴ cations/cm²", "family": "thinner and thicker dipole layers between amorphous silica and largely crystalline hafnia", "design": {"dopant": "Lu", "codopant": null, "share": 50, "cations": 4}, "added_cations_1e14_per_cm2": {"Lu": 3.63}, "method": "Learned potentials made this structure. NEP89 quenched the two films, and PET-MAD relaxed them, and then, with every mass set to 25 u, melted the middle of the stack at 5000 K, held it at 3200 K for 4.5 ps, cooled it to 1400 K in 9 ps and then to 100 K, and relaxed it. r²SCAN at 500 eV (PAW, Γ point, dipole correction) then relaxed it for up to 12 steps, towards 0.12 eV/Å. Atoms tagged 0 stayed where the potentials put them, and those tagged 2 moved as one body. The undoped stacks' and crystalline oxides' values were calculated beforehand in the DFT code, with the same PAW files. A threshold shift is the vacuum step of a blank, which is the same stack with a layer of HfO₂, less this stack's. The blank's layer has as many cations as this one. What HSE06 adds to the blank is taken from a blank with eight. No cell was tested for whether bonds still join the silica to the hafnia.", "check_against_measurements": "At this dose the method failed its check. With La, Al and Y, mean shifts from the blank were 0.165 V off, where predicting no shift gives 0.166, though the three came out in the measured order. From the stack with no layer, which wasn't the check's zero, they were 0.05 V off. The measured values were interpolated or scaled from other doses, and the other elements and quantities are unchecked at this one. No measured shift was compared for Lu.", "limits": "There is no silicon channel, gate metal or fixed charge, and the layer was put at the interface by hand. The potentials have no explicit long-range electrostatics. PET-MAD's energies favour large dipoles more than r²SCAN's do, so it probably exaggerates differences between layers. The slab's free faces can set its gap. The melt's height is fixed by an assumed volume for each oxide, which the added thickness mostly repeats.", "note": "This is one small glass. Its step scatters from glass to glass by 0.6 to 1.2 V, depending on the layer, so only the mean of many is a prediction. A state's shares are as the DFT code divides it among the atoms, and another division would give other shares.", "zero_of_the_shifts": "The blank only adds HfO₂ to HfO₂, which should shift nothing, yet its vacuum step lies 0.21 ± 0.05 V from that of the stack with no layer, for an unknown cause. So the zero of these shifts is unsure by about that much, and those from the blank were mostly more negative than the measured ones. This layer's mean shift is negative from the blank and positive from the stack with no layer, so the calculation doesn't show which way it moves a threshold.", "threshold_shift_of_all_cells_V": {"mean": -0.047, "standard_error": 0.087, "cells": 128, "mean_from_the_stack_with_no_layer": 0.166}, "r2SCAN": {"vacuum_step_hafnia_less_silica_eV": -1.752, "slab_gap_eV": 3.993, "highest_filled_state_shares": {"O": 0.93, "Si": 0.01, "Hf": 0.04, "Lu": 0.02}, "lowest_empty_state_shares": {"O": 0.39, "Si": 0.0, "Hf": 0.61, "Lu": 0.0}, "threshold_shift_V": -0.204, "largest_force_left_eV_per_angstrom": 0.092, "dopants": {"Lu": {"effective_coordination_number": 5.2, "oxygen_bond_angstrom": 2.2, "share_of_its_oxygens_on_Si": 0.53, "share_of_its_oxygens_on_Hf": 0.6}}, "Si_O_Si_bridges": 41, "oxygens_on_one_Si": 14, "O_O_bonds": 0}, "structure_from_the_learned_potentials": {"cell_angstrom": [10.5, 10.5, 28.0], "elements": "O O O O O Si O Si O O O O Si O Si O Si O Si O O O O Si O Si Si Si O Si O O O Si O Si Si O Si Si O O Si O O Si O Si O O O O O O O Si Si O O O O Si O O O O O O Si O O Si O O O O Hf O Hf Hf Hf Hf O O O O O O O Hf O O O O O O Hf O Hf Hf O O O O O O Hf O O O O Hf O Hf O O O Hf O Hf O O O O Hf O O O O O Hf Hf Hf O O Hf Hf O O Hf O Hf Hf Hf O O O Lu Lu O O Lu Lu O", "tags": "1110100010101001100111111110100100011111110100100011001110100000010000101121112222212122212111212212111121221121212122222211221222121111121121121111111111", "positions_angstrom": [[4.351, 1.666, 10.53], [2.624, 7.705, 10.038], [5.487, 5.991, 11.434], [7.817, 4.798, 8.141], [10.309, 4.361, 12.421], [1.522, 1.25, 6.39], [5.402, 3.393, 7.884], [4.64, 0.647, 6.521], [7.128, 7.861, 17.591], [2.52, 8.545, 5.57], [4.03, 4.502, 9.952], [1.077, 5.396, 6.87], [4.492, 0.395, 9.603], [9.558, 6.74, 8.102], [8.636, 4.002, 6.984], [9.415, 1.027, 9.468], [2.888, 7.576, 11.643], [3.071, 0.876, 6.276], [10.462, 2.067, 8.743], [4.136, 8.189, 12.395], [1.644, 8.311, 12.369], [7.514, 6.738, 9.854], [2.586, 0.226, 13.488], [9.474, 5.651, 11.777], [9.822, 1.672, 12.01], [0.076, 8.66, 12.356], [6.323, 9.81, 11.681], [1.106, 8.886, 6.287], [7.214, 5.479, 17.013], [4.436, 5.568, 5.889], [0.708, 10.421, 5.827], [0.548, 2.915, 10.055], [4.964, 9.688, 5.887], [10.241, 6.297, 6.682], [1.336, 2.779, 5.784], [6.092, 6.607, 17.554], [4.186, 5.037, 11.476], [7.68, 0.223, 11.428], [4.555, 1.542, 16.04], [9.199, 0.496, 11.005], [6.03, 2.15, 15.905], [9.613, 5.274, 10.213], [2.011, 4.146, 6.417], [10.044, 9.602, 11.157], [1.316, 8.785, 7.914], [4.153, 4.334, 8.368], [1.725, 2.497, 12.484], [5.995, 3.208, 6.359], [0.04, 7.7, 5.904], [4.352, 5.691, 7.509], [2.879, 5.947, 11.895], [10.38, 9.431, 13.772], [7.597, 3.036, 6.254], [9.241, 5.176, 6.015], [3.004, 10.208, 9.468], [0.394, 2.892, 11.676], [6.894, 6.745, 11.371], [9.753, 3.099, 7.725], [6.87, 8.266, 11.94], [5.626, 4.54, 5.494], [3.855, 8.33, 7.809], [4.02, 8.399, 6.179], [4.667, 7.1, 5.443], [5.421, 1.825, 5.755], [1.115, 1.322, 7.935], [5.514, 9.809, 10.274], [2.792, 3.655, 7.77], [5.012, 0.698, 8.105], [2.661, 8.774, 8.831], [3.067, 4.83, 5.375], [4.204, 3.934, 12.663], [8.626, 5.834, 9.07], [1.89, 0.84, 16.121], [5.741, 10.41, 18.89], [2.226, 1.965, 22.624], [9.278, 8.226, 18.666], [3.886, 10.144, 18.146], [2.847, 8.325, 18.218], [7.475, 8.363, 22.197], [2.224, 5.777, 21.102], [0.475, 8.364, 22.2], [0.475, 3.112, 22.199], [7.476, 6.89, 20.809], [8.378, 2.726, 17.779], [0.474, 9.614, 20.615], [0.375, 9.507, 16.987], [0.476, 1.641, 20.809], [5.726, 7.218, 22.623], [0.476, 4.364, 20.617], [2.832, 6.676, 16.864], [9.223, 9.657, 22.57], [1.61, 5.88, 15.219], [2.394, 5.408, 18.916], [9.45, 6.766, 15.38], [9.224, 1.965, 22.623], [1.41, 2.914, 18.22], [3.976, 8.363, 22.2], [7.474, 1.64, 20.809], [1.121, 1.286, 14.412], [5.724, 5.776, 21.101], [8.631, 3.51, 14.787], [3.87, 1.764, 17.548], [5.776, 5.886, 18.973], [10.021, 7.102, 12.243], [2.225, 7.216, 22.625], [9.431, 0.384, 18.935], [5.724, 0.527, 21.099], [9.225, 7.216, 22.625], [4.517, 10.376, 16.137], [2.011, 0.198, 18.905], [3.973, 4.362, 20.618], [0.791, 8.723, 18.704], [7.474, 9.614, 20.613], [10.135, 4.728, 14.916], [3.973, 9.613, 20.616], [9.982, 1.34, 15.759], [2.222, 9.658, 22.573], [2.224, 0.528, 21.1], [0.475, 6.891, 20.81], [9.225, 0.528, 21.098], [5.725, 1.967, 22.624], [5.724, 4.408, 22.575], [7.775, 0.074, 16.667], [0.695, 6.861, 17.648], [7.475, 3.112, 22.2], [3.975, 1.64, 20.81], [9.13, 5.425, 19.03], [3.974, 6.889, 20.813], [7.473, 4.364, 20.616], [2.222, 4.407, 22.576], [7.742, 9.741, 18.38], [9.225, 5.777, 21.1], [8.01, 1.985, 16.002], [9.986, 4.701, 16.855], [3.524, 4.599, 16.706], [3.649, 3.622, 18.442], [7.26, 4.101, 18.577], [9.224, 4.406, 22.573], [5.555, 3.257, 18.738], [0.489, 1.104, 17.506], [5.725, 9.658, 22.572], [0.555, 4.681, 18.511], [8.987, 6.689, 17.334], [3.975, 3.112, 22.201], [3.742, 2.242, 14.807], [7.917, 5.747, 12.215], [5.458, 0.013, 12.882], [3.899, 1.721, 12.524], [3.952, 9.317, 14.151], [1.087, 3.308, 14.813], [4.831, 6.952, 16.67], [0.607, 8.16, 15.295], [2.958, 4.254, 14.571], [2.716, 8.143, 15.481]]}, "structure_after_r2SCAN": {"cell_angstrom": [10.5, 10.5, 28.0], "elements": "O O O O O Si O Si O O O O Si O Si O Si O Si O O O O Si O Si Si Si O Si O O O Si O Si Si O Si Si O O Si O O Si O Si O O O O O O O Si Si O O O O Si O O O O O O Si O O Si O O O O Hf O Hf Hf Hf Hf O O O O O O O Hf O O O O O O Hf O Hf Hf O O O O O O Hf O O O O Hf O Hf O O O Hf O Hf O O O O Hf O O O O O Hf Hf Hf O O Hf Hf O O Hf O Hf Hf Hf O O O Lu Lu O O Lu Lu O", "tags": "1110100010101001100111111110100100011111110100100011001110100000010000101121112222212122212111212212111121221121212122222211221222121111121121121111111111", "positions_angstrom": [[4.511, 1.621, 10.509], [2.51, 7.636, 9.978], [5.586, 5.868, 11.504], [7.817, 4.798, 8.141], [10.361, 4.295, 12.352], [1.522, 1.25, 6.39], [5.402, 3.393, 7.884], [4.64, 0.647, 6.521], [7.012, 7.445, 17.309], [2.52, 8.545, 5.57], [4.1, 4.459, 9.95], [1.077, 5.396, 6.87], [4.605, 0.331, 9.609], [9.558, 6.74, 8.102], [8.636, 4.002, 6.984], [9.416, 1.047, 9.489], [2.922, 7.423, 11.532], [3.071, 0.876, 6.276], [10.462, 2.067, 8.743], [4.206, 8.101, 12.141], [1.721, 8.097, 12.418], [7.55, 6.716, 9.903], [2.553, 0.078, 13.181], [9.539, 5.597, 11.699], [10.074, 1.549, 12.016], [0.198, 8.59, 12.2], [6.441, 9.729, 11.68], [1.106, 8.886, 6.287], [7.103, 5.064, 16.715], [4.436, 5.568, 5.889], [0.708, 10.421, 5.827], [0.597, 2.908, 10.018], [4.964, 9.688, 5.887], [10.241, 6.297, 6.682], [1.336, 2.779, 5.784], [5.985, 6.187, 17.257], [4.284, 4.92, 11.488], [7.858, 0.103, 11.522], [4.476, 1.218, 15.894], [9.335, 0.43, 10.994], [5.947, 1.833, 15.81], [9.621, 5.182, 10.153], [2.011, 4.146, 6.417], [10.26, 9.572, 11.004], [1.316, 8.785, 7.914], [4.153, 4.334, 8.368], [1.937, 2.614, 12.362], [5.995, 3.208, 6.359], [0.04, 7.7, 5.904], [4.352, 5.691, 7.509], [2.946, 5.815, 11.838], [10.446, 9.358, 13.614], [7.597, 3.036, 6.254], [9.241, 5.176, 6.015], [3.104, 10.138, 9.552], [0.545, 2.859, 11.628], [6.962, 6.667, 11.43], [9.753, 3.099, 7.725], [6.945, 8.185, 11.99], [5.626, 4.54, 5.494], [3.855, 8.33, 7.809], [4.02, 8.399, 6.179], [4.667, 7.1, 5.443], [5.421, 1.825, 5.755], [1.115, 1.322, 7.935], [5.705, 9.784, 10.23], [2.792, 3.655, 7.77], [5.012, 0.698, 8.105], [2.661, 8.774, 8.831], [3.067, 4.83, 5.375], [4.323, 3.801, 12.64], [8.626, 5.834, 9.07], [1.794, 0.403, 15.86], [5.628, 9.98, 18.615], [2.106, 1.53, 22.341], [9.159, 7.809, 18.391], [3.764, 9.716, 17.889], [2.74, 7.907, 17.968], [7.356, 7.927, 21.914], [2.104, 5.341, 20.818], [0.356, 7.928, 21.916], [0.356, 2.677, 21.916], [7.356, 6.454, 20.526], [8.29, 2.299, 17.531], [0.355, 9.179, 20.331], [0.281, 9.074, 16.713], [0.356, 1.206, 20.526], [5.607, 6.782, 22.34], [0.356, 3.929, 20.333], [2.739, 6.288, 16.598], [9.104, 9.221, 22.287], [1.527, 5.553, 14.987], [2.268, 5.002, 18.663], [9.356, 6.385, 15.095], [9.105, 1.53, 22.34], [1.276, 2.509, 17.945], [3.856, 7.927, 21.917], [7.355, 1.205, 20.526], [0.989, 0.886, 14.19], [5.605, 5.341, 20.818], [8.468, 3.06, 14.51], [3.737, 1.37, 17.373], [5.656, 5.485, 18.682], [10.062, 7.084, 12.046], [2.105, 6.781, 22.342], [9.325, -0.053, 18.651], [5.605, 0.092, 20.815], [9.106, 6.78, 22.341], [4.451, 10.053, 15.909], [1.895, -0.232, 18.643], [3.854, 3.927, 20.335], [0.664, 8.286, 18.43], [7.355, 9.178, 20.33], [9.923, 4.3, 14.662], [3.854, 9.177, 20.332], [9.875, 0.935, 15.568], [2.103, 9.222, 22.29], [2.105, 0.092, 20.816], [0.356, 6.455, 20.527], [9.106, 0.092, 20.815], [5.606, 1.531, 22.34], [5.605, 3.973, 22.292], [7.64, -0.382, 16.37], [0.585, 6.44, 17.386], [7.356, 2.677, 21.916], [3.856, 1.205, 20.527], [9.004, 5.017, 18.757], [3.855, 6.454, 20.53], [7.353, 3.928, 20.333], [2.103, 3.972, 22.293], [7.623, 9.307, 18.094], [9.106, 5.341, 20.817], [7.908, 1.535, 15.764], [9.826, 4.319, 16.598], [3.398, 4.226, 16.473], [3.541, 3.248, 18.198], [7.156, 3.687, 18.282], [9.105, 3.97, 22.289], [5.447, 2.872, 18.482], [0.392, 0.685, 17.274], [5.606, 9.223, 22.289], [0.429, 4.272, 18.23], [8.875, 6.284, 17.045], [3.856, 2.676, 21.917], [3.68, 1.966, 14.697], [8.018, 5.669, 12.239], [5.519, -0.109, 12.853], [4.002, 1.584, 12.479], [3.826, 9.103, 13.958], [0.877, 2.913, 14.612], [4.729, 6.552, 16.373], [0.546, 7.761, 15.008], [2.77, 3.902, 14.316], [2.641, 7.84, 15.257]]}, "run_times": ["melt and quench of 2 cells with the learned potential PET-MAD, 64 runs (154 atoms): 1,735 to 4,875 s each on 4 vCPUs (AMD EPYC, Intel Xeon).", "r²SCAN relaxation, 128 runs (154 atoms): 93 to 988 s each on 16 vCPUs (AMD EPYC, Intel Xeon).", "HSE06 single point, 4 runs (154 atoms): 385 to 633 s each on 16 vCPUs (AMD EPYC, Intel Xeon)."]}